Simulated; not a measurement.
{"formula": "La2YAg2", "space_group": "P2_1/m", "property": "relaxed structure and formation energy", "method": {"name": "r²SCAN", "program": "dft", "known_error": "On alloys and other crystals with few anions or none in our tests, it missed measured formation enthalpies by 0.05 eV per atom and volumes by 1.5% on average. Its competing phases and elements may have used any of our builds. Put on one zero, their energies agreed within 0.13 meV per atom in nine of ten, but about one magnetic run in fifty ended in another state."}, "notes": ["A learned potential took the relaxation's first steps, and DFT finished it. No distortion of lower symmetry was looked for, except any that an order of spins or orbitals brings, so the crystal may be unstable against one.", "The hull is built from a list of measured and predicted phases of these elements, in the same method. Most of those were relaxed by a learned potential and then loosely by DFT, which in a few left the potential's cell as it was.", "In our tests the cohesive energies of 22 transition metals missed by 0.4 eV per atom on average, and a compound carries its elements' errors in proportion.", "The states at the Fermi level are averaged over about 0.1 eV.", "A label such as La1 counts that element's sites, in the structure's order.", "The formation energy is relative to double hcp La, hcp Y (ferromagnetic in r²SCAN, unlike the real metal; the moments lower that metal by about 40 meV per Y atom) and fcc Ag.", "Our list of phases has no other structure of this formula, so none was compared."], "structure": {"cell": {"a": 6.686, "b": 5.084, "c": 8.815, "beta": 109.26}, "sites": [["La", "2e", 0.0932, 0.25, 0.373], ["La", "2e", 0.1211, 0.25, 0.9571], ["Y", "2e", 0.5406, 0.25, 0.761], ["Ag", "2e", 0.6089, 0.25, 0.4419], ["Ag", "2e", 0.6286, 0.25, 0.1134]], "relaxed_in": "r²SCAN", "before_relaxation": {"source": "a calculated one from the Alexandria database", "space_group": "P2_1/m", "cell": {"a": 6.67, "b": 5.111, "c": 8.873, "beta": 109.05}, "sites": [["La", "2e", 0.0941, 0.25, 0.3712], ["La", "2e", 0.1211, 0.25, 0.9549], ["Y", "2e", 0.5438, 0.25, 0.7614], ["Ag", "2e", 0.614, 0.25, 0.4428], ["Ag", "2e", 0.6287, 0.25, 0.1128]]}}, "values": {"formation_energy_eV_per_atom": -0.2, "energy_above_hull_meV_per_atom": 37, "cohesive_energy_eV_per_atom": 3.74, "band_gap_eV": 0.0, "states_at_fermi_level_per_eV_per_atom": 0.91, "unenhanced_sommerfeld_coefficient_mJ_per_K2_per_mol_of_atoms": 2.14, "density_g_per_cm3": 6.84, "volume_Å3_per_atom": 28.29, "magnetic_order": "none", "dimensions_of_bonding": 3, "is_polar": false, "nearest_neighbours_Å": {"Ag–Ag": 2.94, "Y–Ag": 2.96, "La–Ag": 3.19}, "neighbours": {"La1": "5 Ag at 3.19 to 3.49 Å, 3 Y (1 at 3.73 and 2 at 3.97 Å) and 5 La (1 at 3.73, 2 at 3.77 and 2 at 3.86 Å)", "La2": "3 Ag (1 at 3.21 and 2 at 3.22 Å), 5 La (2 at 3.23, 1 at 3.73 and 2 at 3.77 Å) and 4 Y (1 at 3.69 and 3 at 3.75 Å)", "Y": "6 Ag at 2.96 to 3.13 Å and 7 La at 3.69 to 3.97 Å", "Ag1": "3 Ag (1 at 2.94 and 2 at 3.26 Å), 3 Y (1 at 2.99 and 2 at 3.08 Å) and 4 La (1 at 3.30, 2 at 3.31 and 1 at 3.49 Å)", "Ag2": "3 Ag (1 at 2.94 and 2 at 3.34 Å), 3 Y (1 at 2.96 and 2 at 3.13 Å) and 4 La (1 at 3.19, 1 at 3.21 and 2 at 3.22 Å)"}, "lowest_mixture_of_other_formulas": [{"formula": "La2Ag", "space_group": "Pnma", "share_of_atoms": 0.6, "formation_energy_eV_per_atom": -0.181, "structure_is_by_analogy": true}, {"formula": "YAg", "space_group": "Pm-3m", "share_of_atoms": 0.4, "formation_energy_eV_per_atom": -0.323, "structure_is_from": "the Materials Project"}], "energy_above_that_mixture_meV_per_atom": 37}, "notes_on_the_results": {"notes": ["No lower state came from starting with parallel or opposed spins."]}, "run_times": {"relaxation_and_ground_state": ["The learned potential PET-MAD, first guess at the structure, which DFT may not use (10 atoms): 21 s on 4 vCPUs (Intel Xeon).", "r²SCAN single point, 4 runs (10 atoms): from 18 s (120 k-points, light settings) to 2.1 min (36 k-points, spin-polarised) on 4 vCPUs (Intel Xeon), summing to 3.1 min.", "r²SCAN single point, 14 runs: from 7 s to 69 s (both of those: 10 atoms, 120 k-points, spin-polarised, light settings) on 16 vCPUs, summing to 6.1 min.", "r²SCAN relaxation (10 atoms, 150 k-points, 6 steps): 16 s on 16 vCPUs (AMD EPYC).", "r²SCAN single point with band energies (10 atoms, 168 k-points, bands at 256 k-points): 14 s on 16 vCPUs (AMD EPYC).", "Together these used 2.0 vCPU-hours."]}}